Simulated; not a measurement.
{"formula": "CaMn2AsN", "space_group": "Cmcm", "property": "band gap", "method": {"name": "HSE06, without phonons or spin–orbit coupling", "program": "dft", "known_error": "In our tests on 44 magnetic insulators of 3d metals, HSE06 missed the measured gap, mostly an edge of absorption, by 0.7 eV on average, and was usually too wide."}, "notes": ["HSE06's band edges were sought on its k-mesh, at points where the ground state's bands lie at or near their edges, and where its own levels pointed to a narrower gap. So a place that symmetry doesn't fix is usually taken from those bands, and is only rough.", "Coordinates of k are in the reciprocal axes of the conventional cell.", "The remaining notes are on the crystal's structure and ground state.", "r²SCAN can choose the wrong magnetic order, or give one to a crystal that really has none."], "values": {"band_gap_eV": 1.47, "gap_type": "indirect", "valence_top_at": "zone-boundary point k = (0, 1, 0)", "conduction_bottom_at": "near k = (0.32, 0, 0)", "least_direct_gap_eV": 1.58, "least_direct_gap_at": "zone-boundary point k = (0, 1, 0)"}, "structure": {"cell": {"a": 3.763, "b": 11.662, "c": 7.257}, "sites": [["Ca", "4c", 0, 0.4666, 0.25], ["Mn", "8f", 0, 0.1573, 0.0527], ["As", "4c", 0, 0.7368, 0.25], ["N", "4a", 0, 0, 0]], "relaxed_in": "r²SCAN", "starting_structure": "a calculated one, made by putting other elements into a structure from the Materials Project or the Crystallography Open Database and relaxing it with the learned potential PET-OMat"}, "ground_state": {"method": "r²SCAN", "program": "dft", "energy_above_hull_meV_per_atom": 5, "band_gap_eV": 0.62, "magnetic_order": "antiferromagnetic"}, "run_times": {"this_property": ["HSE06 single point with band energies (10 atoms, 48 k-points, bands at 5 k-points, spin-polarised): 44 s on 16 vCPUs (AMD EPYC)."]}}